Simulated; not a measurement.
{"formula": "AuGaSe2", "space_group": "P4_2/m", "property": "large polarons", "method": {"name": "r²SCAN+rVV10, by Fröhlich's model and Feynman's solution of it, from the band masses, the Born charges and the vibrations at Γ, with the response to a field in r²SCAN", "program": "dft", "known_error": "In our tests on six simple semiconductors and halides, the electrons' coupling lay within 20% of the value that follows from measurements in five (listed by Devreese, arXiv:cond-mat/0004497) and was half of it in CuCl (whose measured phonon we took from memory), and holes, edges of d or f bands and compounds of Pb, Bi or Po weren't tested."}, "notes": ["Spin–orbit coupling is left out. Where an edge is made of the levels of Au or Se, other than s levels, it can change that carrier's mass severalfold, and the other values change with the mass.", "Masses are in electron masses, at the polar phonons' energy from each band edge, and α is the Fröhlich coupling. The model leaves out short-range forces, which can trap a carrier whatever its α.", "The remaining notes are on the crystal's structure and ground state.", "The gap in r²SCAN+rVV10 is typically 20 to 30% too narrow, by our tests."], "caution": "The crystal's structure or ground state is in some doubt; see the notes after the results.", "structure": {"cell": {"a": 5.976, "c": 6.378}, "sites": [["Au", "2c", 0, 0.5, 0], ["Ga", "2e", 0, 0, 0.25], ["Se", "4j", 0.252, 0.1824, 0]], "relaxed_in": "r²SCAN+rVV10", "starting_structure": "a calculated one from the Open Quantum Materials Database"}, "values": {"electron_frohlich_coupling": 0.614, "electron_polaron_binding_meV": 17, "electron_polaron_mass_m_e": 0.73, "hole_frohlich_coupling": 0.593, "hole_polaron_binding_meV": 16, "hole_polaron_mass_m_e": 0.7, "mean_longitudinal_polar_phonon_meV": 27}, "ground_state": {"method": "r²SCAN+rVV10", "program": "dft", "energy_above_hull_meV_per_atom": 81, "magnetic_order": "none"}, "notes_on_the_results": {"notes": ["ε∞ is 5.54 and ε₀ is 6.83, and 1/ε∞ − 1/ε₀, as a mean over directions, is 0.0328. The longitudinal polar modes that screen most lie between 27 and 33 meV.", "Electrons, at Γ: the conductivity mass is 0.65, and α uses ⟨√m⟩² = 0.66. Summed over the polar modes, α is 0.61, and with a mean phonon of 28 meV the length √(ħ/2mω) is 14.4 Å. The polaron is bound by 17.1 meV, and its mass is 0.73.", "Holes, at R: the conductivity mass is 0.62, and α uses ⟨√m⟩² = 0.68. Summed over the polar modes, α is 0.59, and with a mean phonon of 27 meV the length √(ħ/2mω) is 14.4 Å. The polaron is bound by 16.3 meV, and its mass is 0.70. With the band's anisotropy, the coupling is taken to add to the polaron's mass as α = 0.70 would in a round band. By direction and band, the masses run from about 0.37 to 1.4 or more, so one mass stands for them only roughly.", "The remaining notes are on the crystal's structure and ground state.", "Learned potentials relaxed some other structures of this formula and put them higher, and DFT didn't calculate them, so one may still be lower."]}, "run_times": {"this_property": ["r²SCAN+rVV10 finite-difference Γ-point phonons with their ground state (8 atoms, 96 k-points): 72 s on 16 vCPUs (Intel Xeon).", "r²SCAN DFPT permittivity and Born charges with their ground state (8 atoms, 96 k-points, further k-points of its own for the field's response): 18 s on 16 vCPUs (AMD EPYC).", "r²SCAN+rVV10 single point with band energies (8 atoms, 36 k-points, bands at 49 k-points): 18 s on 4 vCPUs (Intel Xeon).", "r²SCAN+rVV10 single point with band energies (8 atoms, 36 k-points, bands at 91 k-points): 13 s on 16 vCPUs (Intel Xeon).", "Together these used 29 vCPU-minutes."]}}